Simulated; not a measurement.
{"formula": "AgAlGe2O6", "space_group": "C2/c", "property": "point defect", "of": {"defect": "O vacancy", "site": ["O", "8f", 0.1233, 0.1125, 0.6932]}, "method": {"name": "DD-RSH-CAM supercell at one k-point, with the atoms held where r²SCAN left them after a search in PBEsol, and corrected for its size", "program": "VASP 6.6.1, with our DFT code for the band gap and the permittivities, and pydefect 0.10.1 for the correction", "known_error": "Seven anion vacancies' levels were 0.2 eV from measured ones on average."}, "notes": ["Only the nearest neighbours are listed, so longer bonds may be left out.", "In our tests on nine oxides of Zn, Cd or main-group metals, DD-RSH-CAM's gap was always wider than the measured one, by 0.7 eV on average. So this gap may be too wide, and levels may lie nearer one edge or both than is given.", "The remaining notes are on the crystal's structure and ground state.", "r²SCAN puts Cu's and Ag's filled d levels too high, so such a compound's gap is typically 0.8 to 1.5 eV too narrow, and can close."], "caution": "Some of these results are doubtful; see the notes after them.", "structure": {"cell": {"a": 9.997, "b": 10.932, "c": 5.432, "beta": 112.04}, "sites": [["Ag", "4e", 0, 0.0978, 0.25], ["Al", "4e", 0, 0.7855, 0.25], ["Ge", "8f", 0.1907, 0.417, 0.1875], ["O", "8f", 0.0928, 0.2894, 0.045], ["O", "8f", 0.1233, 0.1125, 0.6932], ["O", "8f", 0.1537, 0.4577, 0.4688]], "relaxed_in": "r²SCAN", "starting_structure": "a calculated one from the Alexandria database"}, "values": {"host_band_gap_eV": 5.53, "stable_charges": [0], "further_charges_may_be_stable": true, "transition_levels": []}, "ground_state": {"method": "r²SCAN", "program": "our DFT code", "energy_above_hull_meV_per_atom": 75, "magnetic_order": "none"}, "notes_on_the_results": {"notes": ["Charges from +2 to 0 were calculated, in a supercell of 80 atoms whose images lie 10.2 Å apart. There, at one mean-value k-point, away from Γ, VASP relaxed eight defect structures with PBEsol, and then, with r²SCAN, the best at each charge that the defect held. A relaxation stops, often at its first step in the second functional, once it is predicted to gain under 4 meV more in the first or 8 meV in the second, and that gain is counted. One that runs out of steps may have up to 50 meV left. The size correction (after Kumagai and Oba) uses a static permittivity of 6.1 to 8.9 by axis. Of three sites it is on the one that is lowest at a charge of +2, by 0.50 and 1.12 eV in PBEsol. Its other charges were started only there, and on another site its levels may differ.", "VASP then ran DD-RSH-CAM on one of the defect's structures and on the perfect cell, with the atoms held. Those are the states that were stable in r²SCAN or might become so, and the hybrid hasn't tested any other charge. The valence-band top is the perfect cell's highest level, moved by r²SCAN's step from its k-point to the true top, and the gap of 5.5 eV is DD-RSH-CAM's by our DFT code. DD-RSH-CAM's share of exact exchange falls from 100% at short range to 32% at long range, which is the inverse of the crystal's electronic permittivity, and is half way between at 0.4 Å.", "The defect is neutral at every Fermi level, with no level found in the gap. No positive state was found to be stable in the gap. No negative state was found to be stable in the gap.", "Counting from the valence-band top, the study from r²SCAN's energies, in HSE06's gap of 3.2 eV, has no level in the gap.", "At a charge of 0, one Ag atom nearby moves 1.0 Å towards the site, and then has 3 O at 2.35 to 2.54 Å, 1 Ge at 2.61 Å, 1 Ag at 2.70 Å and 1 Al at 2.85 Å, while one other Ag atom moves 0.9 Å towards the site.", "At a charge of 0, DD-RSH-CAM leaves a force of 1.3 eV/Å, net of any in the perfect cell, on an atom, so that state might gain up to some tenths of an eV by relaxing.", "No run was made at a negative charge, since the search stops where PBEsol shows no level of the defect's own for more electrons, so such a state isn't ruled out."]}, "run_times": {"this_property": ["Our DFT code, r²SCAN DFPT permittivity and Born charges with their ground state (20 atoms, 60 k-points, further k-points of its own for the field's response): 46 s on 16 vCPUs (AMD EPYC).", "Our DFT code, RPA@r²SCAN dielectric matrix at one q-point with its ground state (20 atoms, 2 k-points, 1,148 empty bands, 150 eV screening cutoff): 24 s on 16 vCPUs (AMD EPYC).", "Our DFT code, DD-RSH-CAM single point (20 atoms, 36 k-points): 79 s on 16 vCPUs (AMD EPYC).", "Our DFT code, DD-RSH-CAM's screened stand-in single point with band energies (20 atoms, 36 k-points, bands at 1 k-point): 97 s on 16 vCPUs (AMD EPYC).", "Our DFT code, r²SCAN single point (20 atoms, 36 k-points): 11 s on 4 vCPUs (AMD EPYC).", "Our DFT code, HSE06 single point with band energies (20 atoms, 36 k-points, bands at 1 k-point): 84 s on 16 vCPUs (AMD EPYC).", "Our DFT code, r²SCAN single point with band energies (20 atoms, 75 k-points, bands at 4 k-points): 15 s on 4 vCPUs (AMD EPYC).", "Our DFT code, r²SCAN DFPT Γ-point phonons, permittivity and Born charges with their ground state (20 atoms, 60 k-points, further k-points of its own for the field's response): 91 s on 16 vCPUs (AMD EPYC).", "pydefect, finite-size charge corrections, 5 runs: 2 to 3 s each on 4 vCPUs (AMD EPYC), summing to 11 s.", "Its runs, timed or not, include those on the perfect crystal, and the semilocal search for the defect's structures."]}}